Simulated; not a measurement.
{"material": "Be on Ga₂AsSb(110)", "family": "semiconductors under one contact", "design": {"semiconductor": "Ga2AsSb", "face": "(110)", "contact": "Be"}, "name": "Be on Ga₂AsSb(110)", "semiconductor": "Ga2AsSb", "semiconductor_face": "(110)", "contact": "Be", "contact_structure": "hcp", "contact_space_group": "P6_3/mmc", "spin": "none, so any magnetic order is left out", "terminating_element": null, "segregated_element": null, "method": "Periodic cells of alternating semiconductor and contact, each with two interfaces and its own orientation of the contact, which takes the strain. The learned potential PET-MAD chose each cell's endings and arrangement. Our DFT code then relaxed all but the semiconductor's middle in r²SCAN (PAW, 480 eV). A barrier joins r²SCAN's Fermi level to the bulk's HSE06 band edges through the electrostatic potential in that middle, with spin–orbit coupling in the valence edge. It and the interface energy are means of the cell's two interfaces. The interface energy is against the bulk semiconductor and the strained contact, whose strain energy is the learned potential's, at the chemical potentials given, which are in the middle of any range that is left free, and against the pure element for any added atoms. That with no reservoir has each cell at the potentials that favour it least, of those that the two crystals allow with the difference between the two mixed elements held as given. A relaxation has settled once its forces are under 0.12 eV/Å and the next step promises under 0.03 eV, or once they are under 0.35 eV/Å and two steps have gained under 0.03 eV.", "check_against_measurements": {"summary": "The calculated electron barriers were compared with 84 published values, for cleanly laid metals and a few silicides on 16 semiconductors, and their difference between two semiconductors under one contact was 0.42 eV off (root mean square), or 0.38 eV without two partly finished cases. Diamond, SiC, GaN and ZnO were then set aside, as their barriers had been 0.6 to 1.2 eV off in separate checks of changing the contact, and on the other eleven it was 0.30 eV off, against 0.58 eV for predicting none, with barriers that were 0.16 eV too low on average, and nearly 0.4 eV on ZnS, ZnTe and CdTe. The difference between two contacts on one III–V crystal was worse than predicting none, and so was that between two nitrides or other such compounds on Si or Ge. On Ge, counting a later comparison, six of the seven contacts that were calculated under 0.35 eV measure 0.49 to 0.60. The ordered alloys, InAs, GaSb, AlSb, AlP, BP, BAs, BeTe, CdSe, the polar faces of CdS, compound contacts on any of these but Si and Ge, hole barriers, interface energies and the effect of changing the face are unchecked.", "properties": {"electron barrier": {"bar": "missed, with an error in a change of 0.42 eV, against a bar of 0.40 and 1.50 for predicting no change, once two partly finished cases are counted", "least_change_taken_as_resolved": "0.45 eV"}}, "failed": {"a barrier's change between two contacts on one III–V crystal": "an error in a change of 0.22 eV, against a bar of 0.40 and 0.17 for predicting no change", "a barrier's change between two nitrides or other such compounds on Si or Ge": "an error in a change of 0.36 eV, against a bar of 0.40 and 0.26 for predicting no change"}}, "notes": ["arsenic's chemical potential is against its layers as r²SCAN relaxed them, which lie much further apart than in grey arsenic", "every interface is clean and at 0 K; the search lets the outer 3 to 4 Å of each crystal mix, which for a reactive metal can take up most or all of the contact, as that may be only 11 Å thick", "the search is short and can miss the lowest arrangement, and the barriers have no image lowering or band bending", "the k-mesh is shifted to leave out the zone's centre, so states at a band's very edge aren't sampled; a negative barrier means that the Fermi level lies in the band, and its size is rough", "VASP supplied the band edges' small steps from the k-mesh to the true extrema, and the spin–orbit shift", "the two mixed elements' chemical potentials differ as the energies of formation of GaAs and GaSb do, or as nearly as the contact allows", "Ga₂AsSb is an ordered crystal, which stands for the alloy with equal parts", "a parent compound's calculated gap is 0.2 to 0.4 eV too narrow, so this crystal's is probably narrower than the real alloy's"], "caution": "Some of these results are doubtful; see the notes after them.", "electron_barrier_eV": -0.21, "hole_barrier_eV": 0.63, "hse06_band_gap_eV": 0.41, "interface_energy_J_per_m2": 1.6, "interface_energy_with_no_reservoir_J_per_m2": 1.6, "values_are": "means over the cells", "cells_without_a_result": 0, "barrier_standard_error_eV": 0.07, "barrier_standard_error_is": "from the 0.14 eV by which such a contact's cells usually scatter", "chemical_potentials_against_the_elements_eV": {"Ga": -0.2, "As": -0.63, "Sb": -0.2, "Be": 0.0}, "cells": [{"contact_face": "(0001)", "contact_strains_percent": [0.7, -2.7], "area_angstrom2": 74.0, "formula": "As18Be136Ga39Sb21", "electron_barrier_eV": -0.24, "hole_barrier_eV": 0.65, "interface_energy_J_per_m2": 1.56, "k_mesh": [4, 2, 1], "largest_force_eV_per_angstrom": 0.049, "relaxation_settled": true, "thickest_mixed_layer_angstrom": 0.0, "contact_atoms": 136, "contact_atoms_over_3.6_angstrom_from_the_semiconductors": 102, "structure_from_the_learned_potential": {"lattice_angstrom": [[0.0, 5.905, 0.0], [-12.527, 0.0, 0.0], [-5.682, 2.107, 41.987]], "species": ["Be", "Be", "Be", "Be", "Be", "Be", "Be", "Be", "Be", "Be", "Be", "Be", "Be", "Be", "Be", "Be", "Be", "Be", "Be", "Be", "Be", "Be", "Be", "Be", "Be", "Be", "Be", "Be", "Be", "Be", "Be", "Be", "Be", "Be", "Ga", "Ga", "Ga", "Sb", "Sb", "Sb", "As", "As", "As", "Ga", "Ga", "Ga", "Ga", "Ga", "Ga", "Sb", "Sb", "Sb", "As", "Ga", "As", "Ga", "As", "Ga", "Ga", "Sb", "Ga", "Sb", "Ga", "Sb", "As", "Ga", "As", "Ga", "As", "Ga", "Ga", "Sb", "Ga", "Sb", "Ga", "Sb", "As", "Ga", "As", "Ga", "As", "Ga", "Ga", "Sb", "Ga", "Sb", "Ga", "Sb", "As", "As", "As", "Ga", "Ga", "Ga", "Ga", "Ga", "Ga", "Sb", "Sb", "Sb", "As", "Ga", "Ga", "As", "As", "Ga", "Sb", "Sb", "Sb", "Ga", "Ga", "Ga", "Be", "Be", "Be", "Be", "Be", "Be", "Be", "Be", "Be", "Be", "Be", "Be", "Be", "Be", "Be", "Be", "Be", "Be", "Be", "Be", "Be", "Be", "Be", "Be", "Be", "Be", "Be", "Be", "Be", "Be", "Be", "Be", "Be", "Be", "Be", "Be", "Be", "Be", "Be", "Be", "Be", "Be", "Be", "Be", "Be", "Be", "Be", "Be", "Be", "Be", "Be", "Be", "Be", "Be", "Be", "Be", "Be", "Be", "Be", "Be", "Be", "Be", "Be", "Be", "Be", "Be", "Be", "Be", "Be", "Be", "Be", "Be", "Be", "Be", "Be", "Be", "Be", "Be", "Be", "Be", "Be", "Be", "Be", "Be", "Be", "Be", "Be", "Be", "Be", "Be", "Be", "Be", "Be", "Be", "Be", "Be", "Be", "Be", "Be", "Be", "Be", "Be"], "cartesian_positions_angstrom": [[-4.023, 5.289, -15.505], [-12.124, 4.594, -15.504], [-1.81, 4.957, -15.508], [-8.444, 5.973, -15.501], [-7.703, 3.911, -15.5], [-1.078, 2.883, -15.491], [-9.905, 4.24, -15.489], [-0.335, 0.779, -15.488], [-2.552, 1.142, -15.482], [-5.488, 3.567, -15.478], [-6.965, 1.829, -15.481], [-9.182, 2.159, -15.477], [-6.233, 5.641, -15.477], [-3.275, 3.234, -15.466], [-11.379, 2.517, -15.474], [-4.753, 1.476, -15.465], [-10.652, 0.417, -15.46], [-0.607, 5.379, -13.722], [-1.309, 1.639, -13.729], [-7.965, 2.657, -13.714], [-2.83, 5.745, -13.7], [-5.048, 6.099, -13.698], [-6.515, 4.372, -13.69], [-10.949, 5.035, -13.68], [-12.39, 3.344, -13.688], [-7.243, 0.541, -13.68], [-9.434, 0.875, -13.684], [-8.703, 4.688, -13.648], [-11.661, 1.243, -13.675], [-5.749, 2.326, -13.665], [-2.068, 3.705, -13.66], [-3.53, 1.986, -13.654], [-4.285, 4.054, -13.618], [-10.18, 2.972, -13.608], [-8.386, 5.768, -11.529], [-4.145, 5.558, -11.493], [-12.477, 5.711, -11.5], [-6.195, 1.39, -11.437], [-10.46, 1.572, -11.435], [-2.124, 1.396, -11.432], [-8.345, 4.461, -9.41], [0.002, 4.435, -9.372], [-4.167, 4.367, -9.358], [-6.281, 3.079, -9.393], [-2.069, 3.064, -9.373], [-10.429, 3.144, -9.326], [-4.177, 5.808, -7.299], [-8.342, 5.811, -7.294], [0.0, 5.809, -7.286], [-6.264, 1.476, -7.322], [-10.434, 1.47, -7.316], [-2.084, 1.464, -7.311], [-8.351, 4.429, -5.22], [-10.439, 3.055, -5.22], [-4.176, 4.429, -5.22], [-6.264, 3.055, -5.22], [-12.527, 4.429, -5.22], [-2.088, 3.055, -5.22], [-8.351, 5.803, -3.132], [-10.439, 1.476, -3.132], [-4.176, 5.803, -3.132], [-6.264, 1.476, -3.132], [-12.527, 5.803, -3.132], [-2.088, 1.476, -3.132], [-8.351, 4.429, -1.044], [-10.439, 3.055, -1.044], [-4.176, 4.429, -1.044], [-6.264, 3.055, -1.044], [-12.527, 4.429, -1.044], [-2.088, 3.055, -1.044], [-8.351, 5.803, 1.044], [-10.439, 1.476, 1.044], [-4.176, 5.803, 1.044], [-6.264, 1.476, 1.044], [-12.527, 5.803, 1.044], [-2.088, 1.476, 1.044], [-8.351, 4.429, 3.132], [-10.439, 3.055, 3.132], [-4.176, 4.429, 3.132], [-6.264, 3.055, 3.132], [-12.527, 4.429, 3.132], [-2.088, 3.055, 3.132], [-8.351, 5.803, 5.22], [-10.439, 1.476, 5.22], [-4.176, 5.803, 5.22], [-6.264, 1.476, 5.22], [-12.527, 5.803, 5.22], [-2.088, 1.476, 5.22], [-8.35, 4.416, 7.304], [-0.004, 4.423, 7.305], [-4.181, 4.423, 7.312], [-10.443, 3.052, 7.3], [-6.262, 3.044, 7.307], [-2.093, 3.052, 7.304], [-8.355, 5.799, 9.366], [-0.013, 5.806, 9.371], [-4.179, 5.797, 9.387], [-10.439, 1.457, 9.39], [-2.102, 1.465, 9.406], [-6.269, 1.465, 9.414], [-12.532, 4.356, 11.418], [-6.283, 3.136, 11.43], [-10.424, 3.089, 11.425], [-8.361, 4.458, 11.478], [-4.179, 4.418, 11.494], [-2.106, 3.04, 11.496], [-10.516, 1.474, 13.5], [-2.01, 1.302, 13.529], [-6.276, 1.546, 13.54], [-12.448, 5.526, 13.56], [-8.359, 5.767, 13.602], [-4.219, 5.692, 13.622], [-0.119, 3.984, 15.687], [-6.014, 2.917, 15.712], [-4.545, 4.618, 15.732], [-11.198, 5.658, 15.737], [-8.233, 3.247, 15.75], [-6.783, 4.953, 15.748], [-11.894, 1.896, 15.744], [-0.882, 6.024, 15.758], [-1.594, 2.264, 15.752], [-3.103, 0.459, 15.755], [-10.437, 3.613, 15.756], [-5.264, 0.795, 15.764], [-3.796, 2.577, 15.778], [-7.51, 1.147, 15.776], [-2.35, 4.296, 15.788], [-8.981, 5.278, 15.796], [-9.684, 1.524, 15.802], [-12.186, 0.603, 17.538], [-4.079, 1.294, 17.549], [-5.556, 5.447, 17.556], [-9.98, 0.229, 17.552], [-7.034, 3.703, 17.557], [-10.71, 2.336, 17.562], [-0.392, 2.694, 17.56], [-1.126, 4.765, 17.565], [-2.608, 3.029, 17.567], [-4.819, 3.373, 17.57], [-7.761, 5.783, 17.574], [-11.463, 4.415, 17.566], [-1.87, 0.951, 17.565], [-3.351, 5.104, 17.574], [-8.492, 1.978, 17.571], [-6.287, 1.636, 17.574], [-9.23, 4.052, 17.584], [-3.804, 2.548, 19.358], [-3.066, 0.465, 19.349], [-2.33, 4.286, 19.361], [-6.015, 2.891, 19.357], [-5.277, 0.806, 19.346], [-4.539, 4.628, 19.368], [-8.225, 3.241, 19.36], [-7.489, 1.152, 19.355], [-6.751, 4.973, 19.356], [-10.44, 3.59, 19.357], [-9.703, 1.504, 19.354], [-8.963, 5.323, 19.366], [-0.121, 3.943, 19.359], [-11.912, 1.856, 19.35], [-11.175, 5.678, 19.349], [-1.595, 2.205, 19.359], [-0.856, 6.026, 19.345], [-4.08, 1.28, 21.135], [-3.343, 5.102, 21.145], [-2.607, 3.019, 21.144], [-6.291, 1.626, 21.139], [-5.554, 5.448, 21.139], [-4.817, 3.363, 21.144], [-8.502, 1.974, 21.138], [-7.765, 5.795, 21.142], [-7.028, 3.71, 21.139], [-10.712, 2.324, 21.143], [-9.976, 0.239, 21.136], [-9.239, 4.058, 21.148], [-0.396, 2.673, 21.137], [-12.186, 0.588, 21.133], [-11.448, 4.409, 21.141], [-1.87, 0.935, 21.136], [-1.132, 4.757, 21.142], [-3.804, 2.542, 22.93], [-3.067, 0.456, 22.925], [-2.331, 4.278, 22.927], [-6.016, 2.89, 22.928], [-5.278, 0.805, 22.917], [-4.541, 4.626, 22.927], [-8.226, 3.24, 22.926], [-7.49, 1.154, 22.923], [-6.752, 4.975, 22.922], [-10.437, 3.587, 22.931], [-9.7, 1.503, 22.921], [-8.964, 5.324, 22.929], [-0.12, 3.933, 22.924], [-11.91, 1.85, 22.927], [-11.174, 5.671, 22.923], [-1.592, 2.196, 22.924], [-0.856, 6.017, 22.918], [-4.077, 1.274, 24.706], [-3.344, 5.092, 24.715], [-2.609, 3.008, 24.718], [-6.288, 1.622, 24.699], [-5.553, 5.443, 24.706], [-4.816, 3.357, 24.716], [-8.502, 1.978, 24.708], [-7.767, 5.793, 24.709], [-7.03, 3.709, 24.709], [-10.713, 2.323, 24.716], [-9.975, 0.238, 24.704], [-9.241, 4.062, 24.718], [-0.397, 2.668, 24.714], [-12.186, 0.582, 24.706], [-11.452, 4.407, 24.711], [-1.867, 0.925, 24.694], [-1.135, 4.75, 24.707]]}, "structure_relaxed_in_r2scan": {"lattice_angstrom": [[0.0, 5.905, 0.0], [-12.527, 0.0, 0.0], [-5.687, 2.104, 41.941]], "species": ["Be", "Be", "Be", "Be", "Be", "Be", "Be", "Be", "Be", "Be", "Be", "Be", "Be", "Be", "Be", "Be", "Be", "Be", "Be", "Be", "Be", "Be", "Be", "Be", "Be", "Be", "Be", "Be", "Be", "Be", "Be", "Be", "Be", "Be", "Ga", "Ga", "Ga", "Sb", "Sb", "Sb", "As", "As", "As", "Ga", "Ga", "Ga", "Ga", "Ga", "Ga", "Sb", "Sb", "Sb", "As", "Ga", "As", "Ga", "As", "Ga", "Ga", "Sb", "Ga", "Sb", "Ga", "Sb", "As", "Ga", "As", "Ga", "As", "Ga", "Ga", "Sb", "Ga", "Sb", "Ga", "Sb", "As", "Ga", "As", "Ga", "As", "Ga", "Ga", "Sb", "Ga", "Sb", "Ga", "Sb", "As", "As", "As", "Ga", "Ga", "Ga", "Ga", "Ga", "Ga", "Sb", "Sb", "Sb", "As", "Ga", "Ga", "As", "As", "Ga", "Sb", "Sb", "Sb", "Ga", "Ga", "Ga", "Be", "Be", "Be", "Be", "Be", "Be", "Be", "Be", "Be", "Be", "Be", "Be", "Be", "Be", "Be", "Be", "Be", "Be", "Be", "Be", "Be", "Be", "Be", "Be", "Be", "Be", "Be", "Be", "Be", "Be", "Be", "Be", "Be", "Be", "Be", "Be", "Be", "Be", "Be", "Be", "Be", "Be", "Be", "Be", "Be", "Be", "Be", "Be", "Be", "Be", "Be", "Be", "Be", "Be", "Be", "Be", "Be", "Be", "Be", "Be", "Be", "Be", "Be", "Be", "Be", "Be", "Be", "Be", "Be", "Be", "Be", "Be", "Be", "Be", "Be", "Be", "Be", "Be", "Be", "Be", "Be", "Be", "Be", "Be", "Be", "Be", "Be", "Be", "Be", "Be", "Be", "Be", "Be", "Be", "Be", "Be", "Be", "Be", "Be", "Be", "Be", "Be"], "cartesian_positions_angstrom": [[-4.008, 5.294, -15.478], [-12.115, 4.586, -15.48], [-1.804, 4.949, -15.491], [-8.432, 5.976, -15.492], [-7.692, 3.91, -15.477], [-1.068, 2.88, -15.469], [-9.898, 4.242, -15.469], [-0.32, 0.772, -15.484], [-2.542, 1.138, -15.468], [-5.478, 3.577, -15.45], [-6.96, 1.825, -15.457], [-9.168, 2.158, -15.459], [-6.227, 5.638, -15.457], [-3.266, 3.234, -15.444], [-11.378, 2.51, -15.453], [-4.738, 1.476, -15.447], [-10.647, 0.418, -15.449], [-0.612, 5.394, -13.716], [-1.301, 1.628, -13.7], [-7.974, 2.673, -13.696], [-2.826, 5.75, -13.688], [-5.063, 6.117, -13.686], [-6.522, 4.376, -13.669], [-10.95, 5.037, -13.659], [-12.405, 3.34, -13.672], [-7.262, 0.541, -13.68], [-9.441, 0.883, -13.687], [-8.728, 4.702, -13.628], [-11.669, 1.244, -13.671], [-5.74, 2.339, -13.634], [-2.062, 3.713, -13.645], [-3.542, 1.997, -13.644], [-4.301, 4.061, -13.576], [-10.174, 2.986, -13.582], [-8.396, 5.769, -11.528], [-4.145, 5.52, -11.487], [-12.493, 5.806, -11.5], [-6.192, 1.331, -11.402], [-10.441, 1.558, -11.374], [-2.177, 1.384, -11.378], [-8.34, 4.455, -9.39], [-0.004, 4.457, -9.375], [-4.18, 4.35, -9.32], [-6.286, 3.073, -9.403], [-2.071, 3.089, -9.378], [-10.434, 3.182, -9.329], [-4.178, 5.812, -7.304], [-8.345, 5.813, -7.302], [0.001, 5.814, -7.296], [-6.267, 1.476, -7.325], [-10.436, 1.481, -7.33], [-2.083, 1.471, -7.32], [-8.351, 4.429, -5.22], [-10.439, 3.055, -5.22], [-4.176, 4.429, -5.22], [-6.264, 3.055, -5.22], [-12.527, 4.429, -5.22], [-2.088, 3.055, -5.22], [-8.351, 5.803, -3.132], [-10.439, 1.476, -3.132], [-4.176, 5.803, -3.132], [-6.264, 1.476, -3.132], [-12.527, 5.803, -3.132], [-2.088, 1.476, -3.132], [-8.351, 4.429, -1.044], [-10.439, 3.055, -1.044], [-4.176, 4.429, -1.044], [-6.264, 3.055, -1.044], [-12.527, 4.429, -1.044], [-2.088, 3.055, -1.044], [-8.351, 5.803, 1.044], [-10.439, 1.476, 1.044], [-4.176, 5.803, 1.044], [-6.264, 1.476, 1.044], [-12.527, 5.803, 1.044], [-2.088, 1.476, 1.044], [-8.351, 4.429, 3.132], [-10.439, 3.055, 3.132], [-4.176, 4.429, 3.132], [-6.264, 3.055, 3.132], [-12.527, 4.429, 3.132], [-2.088, 3.055, 3.132], [-8.351, 5.803, 5.22], [-10.439, 1.476, 5.22], [-4.176, 5.803, 5.22], [-6.264, 1.476, 5.22], [-12.527, 5.803, 5.22], [-2.088, 1.476, 5.22], [-8.351, 4.423, 7.303], [-0.005, 4.431, 7.307], [-4.182, 4.428, 7.311], [-10.445, 3.052, 7.32], [-6.263, 3.046, 7.323], [-2.093, 3.054, 7.321], [-8.353, 5.812, 9.376], [-0.013, 5.813, 9.391], [-4.176, 5.805, 9.399], [-10.439, 1.468, 9.416], [-2.101, 1.475, 9.422], [-6.265, 1.477, 9.432], [-12.545, 4.355, 11.406], [-6.28, 3.176, 11.433], [-10.424, 3.122, 11.447], [-8.36, 4.482, 11.47], [-4.177, 4.434, 11.481], [-2.117, 3.053, 11.514], [-10.539, 1.442, 13.456], [-2.024, 1.296, 13.497], [-6.261, 1.559, 13.489], [-12.473, 5.534, 13.572], [-8.347, 5.846, 13.599], [-4.234, 5.734, 13.62], [-0.124, 3.968, 15.677], [-5.994, 2.904, 15.691], [-4.548, 4.611, 15.713], [-11.184, 5.652, 15.751], [-8.224, 3.229, 15.764], [-6.762, 4.935, 15.765], [-11.894, 1.881, 15.743], [-0.872, 6.02, 15.784], [-1.571, 2.25, 15.737], [-3.098, 0.453, 15.774], [-10.411, 3.609, 15.755], [-5.251, 0.788, 15.782], [-3.787, 2.57, 15.769], [-7.507, 1.141, 15.792], [-2.336, 4.284, 15.792], [-8.966, 5.28, 15.792], [-9.659, 1.504, 15.792], [-12.189, 0.599, 17.554], [-4.085, 1.299, 17.56], [-5.562, 5.447, 17.564], [-9.986, 0.235, 17.558], [-7.039, 3.704, 17.561], [-10.713, 2.337, 17.555], [-0.395, 2.693, 17.56], [-1.131, 4.764, 17.567], [-2.616, 3.03, 17.561], [-4.825, 3.37, 17.553], [-7.763, 5.787, 17.591], [-11.462, 4.418, 17.563], [-1.882, 0.945, 17.562], [-3.351, 5.107, 17.574], [-8.495, 1.982, 17.58], [-6.298, 1.63, 17.563], [-9.234, 4.051, 17.575], [-3.802, 2.536, 19.354], [-3.068, 0.453, 19.348], [-2.326, 4.274, 19.359], [-6.006, 2.882, 19.337], [-5.271, 0.793, 19.337], [-4.538, 4.612, 19.349], [-8.224, 3.23, 19.357], [-7.489, 1.143, 19.353], [-6.747, 4.963, 19.354], [-10.432, 3.58, 19.347], [-9.695, 1.489, 19.344], [-8.961, 5.305, 19.359], [-0.118, 3.93, 19.343], [-11.912, 1.842, 19.34], [-11.173, 5.666, 19.347], [-1.585, 2.193, 19.341], [-0.851, 6.011, 19.339], [-4.084, 1.289, 21.13], [-3.346, 5.106, 21.138], [-2.612, 3.024, 21.134], [-6.296, 1.635, 21.129], [-5.559, 5.458, 21.133], [-4.82, 3.372, 21.128], [-8.507, 1.981, 21.133], [-7.769, 5.801, 21.139], [-7.035, 3.72, 21.131], [-10.715, 2.331, 21.133], [-9.98, 0.246, 21.129], [-9.243, 4.065, 21.136], [-0.401, 2.682, 21.129], [-12.192, 0.598, 21.127], [-11.455, 4.419, 21.135], [-1.876, 0.941, 21.126], [-1.138, 4.764, 21.132], [-3.801, 2.531, 22.915], [-3.064, 0.446, 22.91], [-2.325, 4.267, 22.915], [-6.01, 2.882, 22.909], [-5.276, 0.797, 22.904], [-4.539, 4.617, 22.915], [-8.224, 3.229, 22.91], [-7.485, 1.145, 22.908], [-6.748, 4.967, 22.914], [-10.433, 3.576, 22.916], [-9.696, 1.492, 22.908], [-8.959, 5.313, 22.919], [-0.118, 3.928, 22.912], [-11.907, 1.842, 22.912], [-11.172, 5.663, 22.917], [-1.587, 2.185, 22.907], [-0.852, 6.008, 22.904], [-4.082, 1.285, 24.69], [-3.346, 5.103, 24.708], [-2.612, 3.018, 24.701], [-6.295, 1.633, 24.681], [-5.561, 5.456, 24.69], [-4.821, 3.368, 24.694], [-8.505, 1.985, 24.69], [-7.77, 5.802, 24.693], [-7.03, 3.722, 24.693], [-10.718, 2.334, 24.702], [-9.982, 0.251, 24.7], [-9.246, 4.073, 24.706], [-0.401, 2.677, 24.693], [-12.191, 0.595, 24.684], [-11.451, 4.422, 24.705], [-1.876, 0.935, 24.687], [-1.14, 4.763, 24.69]]}}, {"contact_face": "(0001)", "contact_strains_percent": [3.8, -2.7], "area_angstrom2": 49.3, "formula": "As12Be88Ga26Sb14", "electron_barrier_eV": -0.25, "hole_barrier_eV": 0.66, "interface_energy_J_per_m2": 1.62, "k_mesh": [4, 4, 1], "largest_force_eV_per_angstrom": 0.04, "relaxation_settled": true, "thickest_mixed_layer_angstrom": 0.0, "contact_atoms": 88, "contact_atoms_over_3.6_angstrom_from_the_semiconductors": 66, "structure_from_the_learned_potential": {"lattice_angstrom": [[0.0, 5.905, 0.0], [-8.351, 0.0, 0.0], [3.836, -1.22, 41.938]], "species": ["Be", "Be", "Be", "Be", "Be", "Be", "Be", "Be", "Be", "Be", "Be", "Be", "Be", "Be", "Be", "Be", "Be", "Be", "Be", "Be", "Be", "Be", "Ga", "Ga", "Sb", "Sb", "As", "As", "Ga", "Ga", "Ga", "Ga", "Sb", "Sb", "As", "Ga", "As", "Ga", "Ga", "Sb", "Ga", "Sb", "As", "Ga", "As", "Ga", "Ga", "Sb", "Ga", "Sb", "As", "Ga", "As", "Ga", "Ga", "Sb", "Ga", "Sb", "As", "As", "Ga", "Ga", "Ga", "Ga", "Sb", "Sb", "As", "Ga", "As", "Ga", "Sb", "Sb", "Ga", "Ga", "Be", "Be", "Be", "Be", "Be", "Be", "Be", "Be", "Be", "Be", "Be", "Be", "Be", "Be", "Be", "Be", "Be", "Be", "Be", "Be", "Be", "Be", "Be", "Be", "Be", "Be", "Be", "Be", "Be", "Be", "Be", "Be", "Be", "Be", "Be", "Be", "Be", "Be", "Be", "Be", "Be", "Be", "Be", "Be", "Be", "Be", "Be", "Be", "Be", "Be", "Be", "Be", "Be", "Be", "Be", "Be", "Be", "Be", "Be", "Be", "Be", "Be", "Be", "Be", "Be", "Be"], "cartesian_positions_angstrom": [[-3.932, 5.032, -15.492], [-7.736, 3.975, -15.488], [-0.141, 6.108, -15.481], [-1.647, 4.505, -15.474], [-6.982, 1.831, -15.474], [-6.219, 5.578, -15.47], [-5.452, 3.445, -15.465], [-0.92, 2.364, -15.466], [-4.7, 1.291, -15.456], [-2.424, 0.747, -15.45], [-3.166, 2.911, -15.438], [-4.962, 5.876, -13.716], [-7.985, 2.695, -13.72], [-6.478, 4.289, -13.692], [-1.11, 1.052, -13.698], [-2.682, 5.332, -13.679], [-0.361, 4.777, -13.65], [-3.441, 1.625, -13.673], [-5.708, 2.181, -13.674], [-7.216, 0.514, -13.666], [-4.208, 3.793, -13.626], [-1.899, 3.196, -13.587], [-0.022, 5.764, -11.527], [-4.137, 5.58, -11.49], [-2.154, 1.505, -11.459], [-6.191, 1.395, -11.416], [-0.001, 4.453, -9.41], [-4.165, 4.386, -9.348], [-6.28, 3.089, -9.388], [-2.062, 3.097, -9.341], [-8.342, 5.802, -7.294], [-4.179, 5.816, -7.292], [-6.268, 1.479, -7.322], [-2.078, 1.46, -7.31], [-4.176, 4.429, -5.22], [-6.264, 3.055, -5.22], [-8.351, 4.429, -5.22], [-2.088, 3.055, -5.22], [-4.176, 5.803, -3.132], [-6.264, 1.476, -3.132], [-8.351, 5.803, -3.132], [-2.088, 1.476, -3.132], [-4.176, 4.429, -1.044], [-6.264, 3.055, -1.044], [-8.351, 4.429, -1.044], [-2.088, 3.055, -1.044], [-4.176, 5.803, 1.044], [-6.264, 1.476, 1.044], [-8.351, 5.803, 1.044], [-2.088, 1.476, 1.044], [-4.176, 4.429, 3.132], [-6.264, 3.055, 3.132], [-8.351, 4.429, 3.132], [-2.088, 3.055, 3.132], [-4.176, 5.803, 5.22], [-6.264, 1.476, 5.22], [-8.351, 5.803, 5.22], [-2.088, 1.476, 5.22], [-4.179, 4.419, 7.306], [-0.005, 4.425, 7.308], [-2.091, 3.052, 7.303], [-6.268, 3.049, 7.305], [-0.02, 5.813, 9.372], [-4.173, 5.795, 9.374], [-6.265, 1.45, 9.396], [-2.105, 1.48, 9.412], [-8.358, 4.388, 11.431], [-6.261, 3.103, 11.412], [-4.193, 4.44, 11.49], [-2.115, 3.075, 11.496], [-2.023, 1.332, 13.51], [-6.345, 1.555, 13.547], [-8.277, 5.568, 13.583], [-4.24, 5.74, 13.611], [-0.109, 3.876, 15.682], [-6.157, 3.293, 15.692], [-6.938, 5.42, 15.731], [-1.633, 2.274, 15.742], [-3.162, 0.603, 15.742], [-4.632, 4.856, 15.743], [-7.698, 1.705, 15.762], [-0.87, 5.962, 15.778], [-3.883, 2.772, 15.773], [-2.378, 4.367, 15.792], [-5.36, 1.126, 15.78], [-7.929, 0.388, 17.531], [-5.659, 5.741, 17.529], [-7.196, 4.143, 17.531], [-0.347, 2.544, 17.538], [-4.134, 1.468, 17.543], [-2.626, 3.078, 17.553], [-4.904, 3.605, 17.551], [-1.862, 0.929, 17.55], [-1.089, 4.678, 17.56], [-6.419, 2.009, 17.552], [-3.384, 5.213, 17.564], [-7.697, 1.688, 19.332], [-6.937, 5.446, 19.329], [-6.181, 3.3, 19.33], [-1.623, 2.227, 19.34], [-0.859, 5.982, 19.33], [-0.101, 3.835, 19.335], [-3.9, 2.764, 19.336], [-3.14, 0.613, 19.33], [-2.379, 4.372, 19.343], [-5.421, 1.15, 19.327], [-4.659, 4.908, 19.346], [-7.936, 0.38, 21.114], [-7.174, 4.139, 21.114], [-6.417, 1.991, 21.118], [-1.861, 0.916, 21.115], [-1.102, 4.676, 21.12], [-0.343, 2.529, 21.112], [-4.14, 1.454, 21.111], [-3.38, 5.212, 21.121], [-2.62, 3.065, 21.118], [-5.658, 5.75, 21.113], [-4.9, 3.602, 21.115], [-7.695, 1.682, 22.901], [-6.936, 5.44, 22.9], [-6.177, 3.291, 22.899], [-1.62, 2.219, 22.899], [-0.862, 5.977, 22.903], [-0.103, 3.829, 22.894], [-3.899, 2.755, 22.892], [-3.139, 0.61, 22.895], [-2.381, 4.367, 22.902], [-5.418, 1.146, 22.896], [-4.659, 4.905, 22.9], [-7.933, 0.375, 24.687], [-7.174, 4.134, 24.678], [-6.419, 1.985, 24.687], [-1.863, 0.913, 24.679], [-1.099, 4.669, 24.683], [-0.339, 2.519, 24.679], [-4.142, 1.449, 24.675], [-3.38, 5.208, 24.683], [-2.62, 3.057, 24.676], [-5.661, 5.743, 24.686], [-4.897, 3.594, 24.663]]}, "structure_relaxed_in_r2scan": {"lattice_angstrom": [[0.0, 5.905, 0.0], [-8.351, 0.0, 0.0], [3.85, -1.23, 41.875]], "species": ["Be", "Be", "Be", "Be", "Be", "Be", "Be", "Be", "Be", "Be", "Be", "Be", "Be", "Be", "Be", "Be", "Be", "Be", "Be", "Be", "Be", "Be", "Ga", "Ga", "Sb", "Sb", "As", "As", "Ga", "Ga", "Ga", "Ga", "Sb", "Sb", "As", "Ga", "As", "Ga", "Ga", "Sb", "Ga", "Sb", "As", "Ga", "As", "Ga", "Ga", "Sb", "Ga", "Sb", "As", "Ga", "As", "Ga", "Ga", "Sb", "Ga", "Sb", "As", "As", "Ga", "Ga", "Ga", "Ga", "Sb", "Sb", "As", "Ga", "As", "Ga", "Sb", "Sb", "Ga", "Ga", "Be", "Be", "Be", "Be", "Be", "Be", "Be", "Be", "Be", "Be", "Be", "Be", "Be", "Be", "Be", "Be", "Be", "Be", "Be", "Be", "Be", "Be", "Be", "Be", "Be", "Be", "Be", "Be", "Be", "Be", "Be", "Be", "Be", "Be", "Be", "Be", "Be", "Be", "Be", "Be", "Be", "Be", "Be", "Be", "Be", "Be", "Be", "Be", "Be", "Be", "Be", "Be", "Be", "Be", "Be", "Be", "Be", "Be", "Be", "Be", "Be", "Be", "Be", "Be", "Be", "Be"], "cartesian_positions_angstrom": [[-3.938, 5.04, -15.471], [-7.747, 3.98, -15.466], [-0.142, 6.113, -15.476], [-1.651, 4.515, -15.457], [-6.986, 1.834, -15.458], [-6.228, 5.584, -15.459], [-5.453, 3.45, -15.451], [-0.923, 2.366, -15.439], [-4.696, 1.289, -15.45], [-2.437, 0.761, -15.438], [-3.176, 2.924, -15.417], [-4.976, 5.898, -13.712], [-7.986, 2.7, -13.71], [-6.481, 4.291, -13.685], [-1.125, 1.036, -13.687], [-2.693, 5.337, -13.676], [-0.371, 4.781, -13.645], [-3.448, 1.637, -13.666], [-5.706, 2.184, -13.667], [-7.231, 0.511, -13.692], [-4.233, 3.801, -13.602], [-1.889, 3.211, -13.571], [-0.027, 5.788, -11.542], [-4.09, 5.579, -11.482], [-2.153, 1.506, -11.402], [-6.174, 1.347, -11.392], [0.003, 4.457, -9.406], [-4.163, 4.381, -9.319], [-6.273, 3.093, -9.409], [-2.057, 3.12, -9.335], [-8.337, 5.802, -7.304], [-4.178, 5.824, -7.296], [-6.269, 1.485, -7.328], [-2.073, 1.462, -7.312], [-4.176, 4.429, -5.22], [-6.264, 3.055, -5.22], [-8.351, 4.429, -5.22], [-2.088, 3.055, -5.22], [-4.176, 5.803, -3.132], [-6.264, 1.476, -3.132], [-8.351, 5.803, -3.132], [-2.088, 1.476, -3.132], [-4.176, 4.429, -1.044], [-6.264, 3.055, -1.044], [-8.351, 4.429, -1.044], [-2.088, 3.055, -1.044], [-4.176, 5.803, 1.044], [-6.264, 1.476, 1.044], [-8.351, 5.803, 1.044], [-2.088, 1.476, 1.044], [-4.176, 4.429, 3.132], [-6.264, 3.055, 3.132], [-8.351, 4.429, 3.132], [-2.088, 3.055, 3.132], [-4.176, 5.803, 5.22], [-6.264, 1.476, 5.22], [-8.351, 5.803, 5.22], [-2.088, 1.476, 5.22], [-4.18, 4.421, 7.306], [-0.006, 4.428, 7.308], [-2.092, 3.05, 7.322], [-6.269, 3.046, 7.324], [-0.023, 5.821, 9.387], [-4.17, 5.793, 9.393], [-6.263, 1.452, 9.415], [-2.108, 1.486, 9.432], [-8.368, 4.391, 11.421], [-6.264, 3.131, 11.422], [-4.194, 4.448, 11.495], [-2.114, 3.077, 11.531], [-2.031, 1.304, 13.51], [-6.368, 1.536, 13.5], [-8.269, 5.564, 13.604], [-4.264, 5.779, 13.636], [-0.132, 3.875, 15.677], [-6.137, 3.291, 15.704], [-6.939, 5.412, 15.754], [-1.633, 2.276, 15.758], [-3.162, 0.607, 15.793], [-4.636, 4.861, 15.756], [-7.701, 1.708, 15.77], [-0.868, 5.981, 15.797], [-3.883, 2.773, 15.788], [-2.381, 4.366, 15.813], [-5.354, 1.114, 15.789], [-7.925, 0.378, 17.551], [-5.671, 5.75, 17.549], [-7.193, 4.134, 17.53], [-0.355, 2.539, 17.547], [-4.14, 1.47, 17.558], [-2.624, 3.078, 17.56], [-4.914, 3.613, 17.553], [-1.873, 0.932, 17.561], [-1.091, 4.683, 17.558], [-6.415, 2.001, 17.549], [-3.385, 5.214, 17.578], [-7.688, 1.672, 19.328], [-6.933, 5.429, 19.329], [-6.176, 3.286, 19.32], [-1.625, 2.216, 19.328], [-0.857, 5.972, 19.327], [-0.103, 3.832, 19.322], [-3.898, 2.759, 19.331], [-3.139, 0.605, 19.332], [-2.374, 4.361, 19.341], [-5.422, 1.14, 19.324], [-4.658, 4.899, 19.336], [-7.932, 0.383, 21.102], [-7.18, 4.143, 21.1], [-6.416, 1.997, 21.108], [-1.866, 0.924, 21.104], [-1.101, 4.683, 21.112], [-0.345, 2.534, 21.103], [-4.141, 1.459, 21.104], [-3.382, 5.216, 21.109], [-2.62, 3.071, 21.104], [-5.663, 5.755, 21.107], [-4.902, 3.611, 21.102], [-7.688, 1.676, 22.884], [-6.936, 5.434, 22.881], [-6.171, 3.285, 22.872], [-1.615, 2.21, 22.878], [-0.855, 5.969, 22.875], [-0.099, 3.821, 22.87], [-3.898, 2.749, 22.872], [-3.134, 0.604, 22.878], [-2.378, 4.36, 22.879], [-5.416, 1.136, 22.875], [-4.652, 4.895, 22.878], [-7.933, 0.39, 24.656], [-7.178, 4.146, 24.645], [-6.414, 1.992, 24.665], [-1.858, 0.919, 24.654], [-1.095, 4.674, 24.652], [-0.339, 2.535, 24.653], [-4.145, 1.46, 24.646], [-3.378, 5.216, 24.649], [-2.623, 3.064, 24.644], [-5.66, 5.751, 24.655], [-4.892, 3.604, 24.642]]}}, {"contact_face": "(10-11)", "contact_strains_percent": [4.3, 2.7], "area_angstrom2": 49.3, "formula": "As12Be80Ga26Sb14", "electron_barrier_eV": -0.13, "hole_barrier_eV": 0.55, "interface_energy_J_per_m2": 1.55, "k_mesh": [4, 4, 1], "largest_force_eV_per_angstrom": 0.059, "relaxation_settled": true, "thickest_mixed_layer_angstrom": 0.0, "contact_atoms": 80, "contact_atoms_over_3.6_angstrom_from_the_semiconductors": 60, "structure_from_the_learned_potential": {"lattice_angstrom": [[4.176, 5.905, 0.0], [-4.176, 5.905, 0.0], [-1.506, 1.116, 41.241]], "species": ["Be", "Be", "Be", "Be", "Be", "Be", "Be", "Be", "Be", "Be", "Be", "Be", "Be", "Be", "Be", "Be", "Be", "Be", "Be", "Be", "Ga", "Ga", "Sb", "Sb", "As", "As", "Ga", "Ga", "Ga", "Ga", "Sb", "Sb", "As", "Ga", "As", "Ga", "Ga", "Sb", "Ga", "Sb", "As", "Ga", "As", "Ga", "Ga", "Sb", "Ga", "Sb", "As", "Ga", "As", "Ga", "Ga", "Sb", "Ga", "Sb", "As", "As", "Ga", "Ga", "Ga", "Ga", "Sb", "Sb", "Ga", "As", "As", "Ga", "Ga", "Sb", "Ga", "Sb", "Be", "Be", "Be", "Be", "Be", "Be", "Be", "Be", "Be", "Be", "Be", "Be", "Be", "Be", "Be", "Be", "Be", "Be", "Be", "Be", "Be", "Be", "Be", "Be", "Be", "Be", "Be", "Be", "Be", "Be", "Be", "Be", "Be", "Be", "Be", "Be", "Be", "Be", "Be", "Be", "Be", "Be", "Be", "Be", "Be", "Be", "Be", "Be", "Be", "Be", "Be", "Be", "Be", "Be", "Be", "Be", "Be", "Be", "Be", "Be"], "cartesian_positions_angstrom": [[-0.083, 10.341, -15.507], [-0.068, 5.6, -15.502], [-0.061, 0.912, -15.482], [-0.067, 7.975, -15.487], [-0.072, 3.279, -15.447], [2.178, 7.99, -15.188], [-1.985, 6.811, -15.154], [2.186, 5.614, -15.134], [-1.998, 9.179, -15.127], [-1.987, 4.406, -15.103], [-3.33, 5.576, -13.84], [0.859, 6.815, -13.804], [0.859, 9.147, -13.744], [0.92, 2.083, -13.738], [0.84, 4.473, -13.708], [3.17, 6.752, -13.543], [-1.034, 5.592, -13.534], [-1.048, 8.076, -13.522], [-0.976, 10.346, -13.498], [-1.043, 3.227, -13.443], [-0.151, 11.556, -11.534], [0.12, 5.637, -11.516], [2.038, 7.656, -11.571], [-2.137, 7.222, -11.502], [-0.062, 10.329, -9.386], [0.08, 4.422, -9.373], [-2.071, 8.875, -9.408], [2.1, 9.089, -9.342], [-0.017, 11.716, -7.293], [0.018, 5.814, -7.285], [2.089, 7.406, -7.334], [-2.087, 7.349, -7.301], [0.0, 10.334, -5.22], [2.088, 3.055, -5.22], [0.0, 4.429, -5.22], [-2.088, 3.055, -5.22], [0.0, 11.708, -3.132], [-2.088, 7.381, -3.132], [0.0, 5.803, -3.132], [2.088, 7.381, -3.132], [0.0, 10.334, -1.044], [2.088, 3.055, -1.044], [0.0, 4.429, -1.044], [-2.088, 3.055, -1.044], [0.0, 11.708, 1.044], [-2.088, 7.381, 1.044], [0.0, 5.803, 1.044], [2.088, 7.381, 1.044], [0.0, 10.334, 3.132], [2.088, 3.055, 3.132], [0.0, 4.429, 3.132], [-2.088, 3.055, 3.132], [0.0, 11.708, 5.22], [-2.088, 7.381, 5.22], [0.0, 5.803, 5.22], [2.088, 7.381, 5.22], [-0.011, 10.326, 7.306], [0.008, 4.422, 7.309], [2.087, 8.966, 7.302], [-2.09, 8.945, 7.308], [-0.025, 11.711, 9.37], [0.018, 5.804, 9.377], [-2.091, 7.338, 9.391], [2.084, 7.404, 9.414], [2.075, 9.079, 11.429], [-0.078, 10.318, 11.462], [0.067, 4.41, 11.469], [-2.097, 8.866, 11.5], [-0.118, 11.536, 13.604], [-2.033, 7.2, 13.581], [0.149, 5.628, 13.618], [2.142, 7.648, 13.664], [1.032, 9.084, 15.534], [0.971, 4.387, 15.578], [-3.148, 5.531, 15.624], [1.038, 2.115, 15.609], [1.001, 6.696, 15.624], [-0.846, 10.321, 15.794], [-0.872, 3.184, 15.82], [-0.93, 7.937, 15.824], [3.312, 6.746, 15.89], [-0.852, 5.52, 15.921], [-2.194, 4.348, 17.191], [1.988, 3.219, 17.213], [1.981, 5.556, 17.219], [-2.2, 6.752, 17.238], [1.989, 7.93, 17.273], [0.064, 9.127, 17.534], [0.053, 6.76, 17.566], [0.056, 2.013, 17.571], [0.062, 11.447, 17.591], [0.074, 4.378, 17.588], [-1.246, 7.934, 18.948], [-1.246, 5.568, 18.936], [-1.243, 3.191, 18.957], [2.927, 6.739, 18.95], [2.92, 4.372, 18.944], [1.019, 7.928, 19.27], [1.02, 5.571, 19.276], [1.021, 3.197, 19.264], [-3.154, 6.738, 19.267], [1.022, 10.277, 19.268], [-0.283, 6.746, 20.655], [-0.286, 4.379, 20.648], [-0.281, 2.013, 20.655], [-0.285, 11.464, 20.652], [-0.284, 9.101, 20.656], [1.982, 6.74, 20.972], [1.982, 4.374, 20.969], [-2.194, 7.922, 20.969], [-2.193, 5.56, 20.965], [1.982, 9.104, 20.969], [0.678, 5.556, 22.356], [0.678, 3.195, 22.357], [-3.498, 6.739, 22.363], [0.677, 10.286, 22.354], [0.68, 7.919, 22.36], [2.946, 5.558, 22.679], [-1.236, 9.097, 22.672], [-1.23, 6.736, 22.675], [-1.232, 4.377, 22.668], [-1.23, 2.02, 22.674], [1.638, 4.372, 24.06], [-2.537, 7.913, 24.059], [-2.537, 5.548, 24.059], [1.641, 9.105, 24.056], [1.641, 6.748, 24.05], [-0.274, 10.273, 24.369], [-0.266, 7.914, 24.377], [-0.26, 5.548, 24.381], [-0.27, 3.206, 24.377], [-0.268, 0.84, 24.39]]}, "structure_relaxed_in_r2scan": {"lattice_angstrom": [[4.176, 5.905, 0.0], [-4.176, 5.905, 0.0], [-1.476, 1.101, 41.21]], "species": ["Be", "Be", "Be", "Be", "Be", "Be", "Be", "Be", "Be", "Be", "Be", "Be", "Be", "Be", "Be", "Be", "Be", "Be", "Be", "Be", "Ga", "Ga", "Sb", "Sb", "As", "As", "Ga", "Ga", "Ga", "Ga", "Sb", "Sb", "As", "Ga", "As", "Ga", "Ga", "Sb", "Ga", "Sb", "As", "Ga", "As", "Ga", "Ga", "Sb", "Ga", "Sb", "As", "Ga", "As", "Ga", "Ga", "Sb", "Ga", "Sb", "As", "As", "Ga", "Ga", "Ga", "Ga", "Sb", "Sb", "Ga", "As", "As", "Ga", "Ga", "Sb", "Ga", "Sb", "Be", "Be", "Be", "Be", "Be", "Be", "Be", "Be", "Be", "Be", "Be", "Be", "Be", "Be", "Be", "Be", "Be", "Be", "Be", "Be", "Be", "Be", "Be", "Be", "Be", "Be", "Be", "Be", "Be", "Be", "Be", "Be", "Be", "Be", "Be", "Be", "Be", "Be", "Be", "Be", "Be", "Be", "Be", "Be", "Be", "Be", "Be", "Be", "Be", "Be", "Be", "Be", "Be", "Be", "Be", "Be", "Be", "Be", "Be", "Be"], "cartesian_positions_angstrom": [[-0.086, 10.368, -15.49], [-0.076, 5.605, -15.504], [-0.062, 0.916, -15.498], [-0.078, 7.973, -15.496], [-0.08, 3.303, -15.448], [2.182, 8.0, -15.198], [-1.985, 6.82, -15.153], [2.189, 5.64, -15.135], [-1.994, 9.187, -15.12], [-1.98, 4.425, -15.092], [-3.324, 5.586, -13.827], [0.865, 6.84, -13.823], [0.84, 9.158, -13.786], [0.913, 2.092, -13.742], [0.858, 4.494, -13.687], [3.185, 6.789, -13.576], [-1.02, 5.621, -13.559], [-1.04, 8.072, -13.521], [-0.983, 10.369, -13.48], [-1.044, 3.211, -13.451], [-0.153, 11.584, -11.515], [0.124, 5.614, -11.509], [2.046, 7.588, -11.516], [-2.12, 7.21, -11.466], [-0.054, 10.329, -9.356], [0.067, 4.407, -9.325], [-2.072, 8.89, -9.396], [2.094, 9.09, -9.346], [-0.022, 11.708, -7.295], [0.014, 5.808, -7.285], [2.087, 7.405, -7.328], [-2.09, 7.351, -7.296], [0.0, 10.334, -5.22], [2.088, 3.055, -5.22], [0.0, 4.429, -5.22], [-2.088, 3.055, -5.22], [0.0, 11.708, -3.132], [-2.088, 7.381, -3.132], [0.0, 5.803, -3.132], [2.088, 7.381, -3.132], [0.0, 10.334, -1.044], [2.088, 3.055, -1.044], [0.0, 4.429, -1.044], [-2.088, 3.055, -1.044], [0.0, 11.708, 1.044], [-2.088, 7.381, 1.044], [0.0, 5.803, 1.044], [2.088, 7.381, 1.044], [0.0, 10.334, 3.132], [2.088, 3.055, 3.132], [0.0, 4.429, 3.132], [-2.088, 3.055, 3.132], [0.0, 11.708, 5.22], [-2.088, 7.381, 5.22], [0.0, 5.803, 5.22], [2.088, 7.381, 5.22], [-0.012, 10.335, 7.297], [0.007, 4.426, 7.3], [2.084, 8.961, 7.317], [-2.089, 8.942, 7.317], [-0.022, 11.716, 9.368], [0.019, 5.792, 9.382], [-2.086, 7.346, 9.393], [2.078, 7.405, 9.42], [2.063, 9.087, 11.442], [-0.075, 10.334, 11.421], [0.047, 4.41, 11.447], [-2.096, 8.898, 11.488], [-0.112, 11.554, 13.607], [-2.048, 7.218, 13.541], [0.132, 5.658, 13.605], [2.113, 7.582, 13.611], [1.03, 9.057, 15.552], [0.964, 4.398, 15.575], [-3.183, 5.546, 15.666], [1.022, 2.101, 15.613], [0.978, 6.718, 15.663], [-0.879, 10.341, 15.786], [-0.863, 3.18, 15.87], [-0.936, 7.936, 15.836], [3.303, 6.754, 15.93], [-0.872, 5.523, 15.924], [-2.215, 4.353, 17.192], [1.975, 3.214, 17.224], [1.966, 5.571, 17.226], [-2.215, 6.747, 17.242], [1.976, 7.931, 17.29], [0.061, 9.131, 17.546], [0.039, 6.753, 17.586], [0.059, 1.994, 17.59], [0.055, 11.43, 17.606], [0.064, 4.392, 17.585], [-1.248, 7.939, 18.94], [-1.244, 5.575, 18.945], [-1.239, 3.186, 18.955], [2.924, 6.732, 18.949], [2.919, 4.367, 18.937], [1.021, 7.92, 19.278], [1.012, 5.559, 19.274], [1.023, 3.202, 19.27], [-3.153, 6.739, 19.264], [1.008, 10.275, 19.25], [-0.28, 6.731, 20.65], [-0.284, 4.384, 20.645], [-0.279, 2.015, 20.643], [-0.281, 11.461, 20.654], [-0.279, 9.101, 20.65], [1.987, 6.739, 20.955], [1.979, 4.377, 20.955], [-2.185, 7.912, 20.962], [-2.19, 5.557, 20.957], [1.988, 9.112, 20.967], [0.697, 5.56, 22.361], [0.686, 3.19, 22.348], [-3.488, 6.731, 22.351], [0.685, 10.291, 22.35], [0.682, 7.923, 22.338], [2.956, 5.559, 22.659], [-1.221, 9.099, 22.667], [-1.222, 6.736, 22.658], [-1.225, 4.375, 22.651], [-1.22, 2.008, 22.667], [1.656, 4.383, 24.04], [-2.524, 7.918, 24.039], [-2.508, 5.547, 24.059], [1.653, 9.101, 24.031], [1.662, 6.732, 24.038], [-0.261, 10.272, 24.356], [-0.25, 7.907, 24.353], [-0.243, 5.546, 24.375], [-0.254, 3.209, 24.367], [-0.254, 0.841, 24.361]]}}, {"contact_face": "(0001)", "contact_strains_percent": [5.4, 0.4], "area_angstrom2": 98.6, "formula": "As24Be168Ga52Sb28", "electron_barrier_eV": -0.24, "hole_barrier_eV": 0.65, "interface_energy_J_per_m2": 1.65, "k_mesh": [4, 4, 1], "largest_force_eV_per_angstrom": 0.069, "relaxation_settled": true, "thickest_mixed_layer_angstrom": 0.0, "contact_atoms": 168, "contact_atoms_over_3.6_angstrom_from_the_semiconductors": 126, "structure_from_the_learned_potential": {"lattice_angstrom": [[8.351, 5.905, 0.0], [-8.351, 5.905, 0.0], [1.464, -2.915, 41.878]], "species": ["Be", "Be", "Be", "Be", "Be", "Be", "Be", "Be", "Be", "Be", "Be", "Be", "Be", "Be", "Be", "Be", "Be", "Be", "Be", "Be", "Be", "Be", "Be", "Be", "Be", "Be", "Be", "Be", "Be", "Be", "Be", "Be", "Be", "Be", "Be", "Be", "Be", "Be", "Be", "Be", "Be", "Be", "Ga", "Ga", "Ga", "Ga", "Sb", "Sb", "Sb", "Sb", "As", "As", "As", "As", "Ga", "Ga", "Ga", "Ga", "Ga", "Ga", "Ga", "Ga", "Sb", "Sb", "Sb", "Sb", "As", "Ga", "As", "Ga", "As", "Ga", "As", "Ga", "Ga", "Sb", "Ga", "Sb", "Ga", "Sb", "Ga", "Sb", "As", "Ga", "As", "Ga", "As", "Ga", "As", "Ga", "Ga", "Sb", "Ga", "Sb", "Ga", "Sb", "Ga", "Sb", "As", "Ga", "As", "Ga", "As", "Ga", "As", "Ga", "Ga", "Sb", "Ga", "Sb", "Ga", "Sb", "Ga", "Sb", "As", "As", "As", "As", "Ga", "Ga", "Ga", "Ga", "Ga", "Ga", "Ga", "Ga", "Sb", "Sb", "Sb", "Sb", "Ga", "Ga", "As", "As", "As", "As", "Ga", "Ga", "Sb", "Sb", "Sb", "Ga", "Ga", "Sb", "Ga", "Ga", "Be", "Be", "Be", "Be", "Be", "Be", "Be", "Be", "Be", "Be", "Be", "Be", "Be", "Be", "Be", "Be", "Be", "Be", "Be", "Be", "Be", "Be", "Be", "Be", "Be", "Be", "Be", "Be", "Be", "Be", "Be", "Be", "Be", "Be", "Be", "Be", "Be", "Be", "Be", "Be", "Be", "Be", "Be", "Be", "Be", "Be", "Be", "Be", "Be", "Be", "Be", "Be", "Be", "Be", "Be", "Be", "Be", "Be", "Be", "Be", "Be", "Be", "Be", "Be", "Be", "Be", "Be", "Be", "Be", "Be", "Be", "Be", "Be", "Be", "Be", "Be", "Be", "Be", "Be", "Be", "Be", "Be", "Be", "Be", "Be", "Be", "Be", "Be", "Be", "Be", "Be", "Be", "Be", "Be", "Be", "Be", "Be", "Be", "Be", "Be", "Be", "Be", "Be", "Be", "Be", "Be", "Be", "Be", "Be", "Be", "Be", "Be", "Be", "Be", "Be", "Be", "Be", "Be", "Be", "Be", "Be", "Be", "Be", "Be", "Be", "Be"], "cartesian_positions_angstrom": [[0.018, 11.14, -15.462], [3.58, 5.231, -15.453], [-3.549, 5.231, -15.454], [-2.346, 7.224, -15.461], [2.377, 7.223, -15.46], [1.194, 5.228, -15.443], [-1.164, 5.228, -15.443], [1.233, 1.302, -15.443], [-1.201, 1.303, -15.442], [-1.168, 9.189, -15.436], [3.586, 9.188, -15.436], [-3.555, 9.19, -15.437], [1.202, 9.189, -15.434], [2.408, 3.253, -15.432], [-2.375, 3.253, -15.43], [0.017, 7.226, -15.435], [4.755, 7.223, -15.434], [-4.72, 7.224, -15.434], [-5.934, 5.246, -15.42], [5.968, 5.246, -15.42], [0.016, 3.249, -15.406], [0.018, 0.668, -13.738], [2.398, 4.582, -13.687], [-2.365, 4.581, -13.688], [3.552, 6.572, -13.693], [-3.522, 6.572, -13.688], [0.015, 8.58, -13.68], [5.876, 6.576, -13.681], [-5.841, 6.575, -13.681], [-1.123, 6.56, -13.665], [-4.748, 8.571, -13.652], [1.174, 10.527, -13.64], [-1.139, 10.529, -13.639], [1.149, 6.56, -13.66], [4.782, 8.57, -13.647], [4.74, 4.605, -13.618], [-4.707, 4.606, -13.618], [0.015, 4.582, -13.612], [-2.353, 8.596, -13.63], [2.382, 8.595, -13.627], [1.255, 2.636, -13.591], [-1.225, 2.634, -13.587], [0.006, 5.72, -11.534], [-4.325, 5.672, -11.516], [4.336, 5.665, -11.516], [-0.001, 11.429, -11.486], [-2.198, 7.336, -11.475], [2.221, 7.331, -11.472], [-6.422, 7.379, -11.397], [6.428, 7.384, -11.393], [-4.197, 4.43, -9.382], [4.21, 4.427, -9.381], [0.008, 4.484, -9.379], [0.005, 10.241, -9.362], [-2.076, 3.143, -9.371], [2.09, 3.139, -9.374], [2.116, 8.948, -9.364], [-2.103, 8.947, -9.361], [0.002, 11.711, -7.305], [-4.193, 5.808, -7.29], [4.197, 5.809, -7.289], [0.003, 5.819, -7.279], [6.273, 7.393, -7.334], [-6.268, 7.393, -7.334], [2.101, 7.359, -7.302], [-2.097, 7.357, -7.301], [-4.176, 4.429, -5.22], [2.088, 8.96, -5.22], [0.0, 10.334, -5.22], [-2.088, 8.96, -5.22], [0.0, 4.429, -5.22], [-2.088, 3.055, -5.22], [4.176, 4.429, -5.22], [2.088, 3.055, -5.22], [-4.176, 5.803, -3.132], [2.088, 7.381, -3.132], [0.0, 11.708, -3.132], [-2.088, 7.381, -3.132], [0.0, 5.803, -3.132], [6.264, 7.381, -3.132], [4.176, 5.803, -3.132], [-6.264, 7.381, -3.132], [-4.176, 4.429, -1.044], [2.088, 8.96, -1.044], [0.0, 10.334, -1.044], [-2.088, 8.96, -1.044], [0.0, 4.429, -1.044], [-2.088, 3.055, -1.044], [4.176, 4.429, -1.044], [2.088, 3.055, -1.044], [-4.176, 5.803, 1.044], [2.088, 7.381, 1.044], [0.0, 11.708, 1.044], [-2.088, 7.381, 1.044], [0.0, 5.803, 1.044], [6.264, 7.381, 1.044], [4.176, 5.803, 1.044], [-6.264, 7.381, 1.044], [-4.176, 4.429, 3.132], [2.088, 8.96, 3.132], [0.0, 10.334, 3.132], [-2.088, 8.96, 3.132], [0.0, 4.429, 3.132], [-2.088, 3.055, 3.132], [4.176, 4.429, 3.132], [2.088, 3.055, 3.132], [-4.176, 5.803, 5.22], [2.088, 7.381, 5.22], [0.0, 11.708, 5.22], [-2.088, 7.381, 5.22], [0.0, 5.803, 5.22], [6.264, 7.381, 5.22], [4.176, 5.803, 5.22], [-6.264, 7.381, 5.22], [0.001, 10.322, 7.302], [4.17, 4.417, 7.302], [-4.175, 4.425, 7.312], [-0.005, 4.426, 7.313], [2.085, 3.051, 7.303], [2.087, 8.956, 7.303], [-2.09, 3.051, 7.303], [-2.09, 8.953, 7.307], [0.014, 11.703, 9.366], [4.149, 5.799, 9.366], [-4.17, 5.806, 9.384], [-0.017, 5.805, 9.387], [6.258, 7.332, 9.373], [-6.264, 7.373, 9.403], [2.076, 7.375, 9.404], [-2.094, 7.392, 9.426], [-2.095, 9.073, 11.44], [-2.092, 2.997, 11.444], [-4.13, 4.379, 11.459], [0.036, 10.339, 11.465], [-0.053, 4.377, 11.462], [4.126, 4.433, 11.464], [2.107, 8.984, 11.467], [2.058, 3.074, 11.467], [-6.14, 7.317, 13.521], [1.957, 7.326, 13.523], [6.254, 7.24, 13.525], [-4.026, 5.636, 13.563], [-0.151, 5.635, 13.564], [-2.088, 7.544, 13.568], [4.061, 5.644, 13.617], [0.097, 11.552, 13.617], [-3.369, 4.342, 15.679], [-0.831, 4.341, 15.679], [3.896, 4.323, 15.7], [0.259, 10.229, 15.701], [-2.098, 2.395, 15.718], [-3.294, 8.257, 15.734], [2.666, 2.369, 15.734], [1.487, 8.274, 15.735], [-0.903, 8.258, 15.737], [1.477, 4.319, 15.737], [-5.68, 4.317, 15.74], [5.09, 6.27, 15.762], [7.414, 6.27, 15.763], [-2.1, 10.211, 15.758], [-6.93, 6.256, 15.77], [2.73, 6.256, 15.771], [-4.553, 6.251, 15.802], [0.351, 6.252, 15.806], [3.871, 8.295, 15.79], [0.282, 2.39, 15.79], [-2.101, 6.211, 15.809], [-2.102, 3.716, 17.492], [-4.491, 7.609, 17.515], [0.288, 7.61, 17.517], [2.688, 3.69, 17.522], [-3.289, 9.589, 17.522], [-0.914, 9.589, 17.523], [1.46, 9.596, 17.525], [5.065, 7.631, 17.531], [-5.709, 5.646, 17.536], [6.252, 5.647, 17.536], [1.508, 5.646, 17.536], [-0.914, 1.726, 17.532], [-4.499, 3.709, 17.536], [0.298, 3.709, 17.535], [1.468, 1.724, 17.54], [2.683, 7.63, 17.542], [-2.101, 7.618, 17.544], [-0.89, 5.645, 17.55], [-3.313, 5.645, 17.551], [3.887, 5.64, 17.561], [0.264, 11.545, 17.563], [-0.903, 4.303, 19.32], [-2.099, 6.266, 19.314], [-4.495, 6.267, 19.314], [2.671, 2.334, 19.317], [1.491, 4.301, 19.317], [0.296, 6.268, 19.314], [-0.906, 8.236, 19.314], [-3.295, 8.236, 19.313], [3.873, 4.299, 19.33], [2.684, 6.274, 19.317], [1.481, 8.24, 19.318], [-2.1, 10.204, 19.315], [5.064, 6.279, 19.316], [3.87, 8.247, 19.318], [-5.689, 4.3, 19.318], [0.278, 10.203, 19.332], [7.439, 6.279, 19.316], [-2.099, 2.346, 19.318], [-3.294, 4.303, 19.321], [-6.883, 6.272, 19.318], [0.284, 2.342, 19.317], [-0.904, 5.651, 21.097], [-2.101, 7.614, 21.099], [-4.49, 7.615, 21.092], [2.673, 3.677, 21.098], [1.485, 5.65, 21.096], [0.287, 7.618, 21.093], [-0.912, 9.581, 21.101], [-3.293, 9.581, 21.098], [3.868, 5.65, 21.101], [2.675, 7.62, 21.1], [1.476, 9.584, 21.1], [6.25, 5.648, 21.096], [5.06, 7.62, 21.096], [-4.487, 3.683, 21.103], [-5.685, 5.648, 21.097], [0.281, 11.553, 21.104], [-0.907, 1.713, 21.097], [-2.098, 3.684, 21.093], [-3.294, 5.649, 21.099], [1.477, 1.71, 21.099], [0.29, 3.682, 21.1], [-0.9, 4.301, 22.874], [-2.097, 6.268, 22.876], [-4.487, 6.264, 22.875], [2.672, 2.328, 22.873], [1.482, 4.3, 22.881], [0.29, 6.271, 22.875], [-0.909, 8.236, 22.878], [-3.299, 8.234, 22.871], [3.862, 4.299, 22.875], [2.675, 6.272, 22.877], [1.48, 8.237, 22.872], [-2.105, 10.203, 22.881], [5.059, 6.27, 22.876], [3.87, 8.238, 22.879], [-5.677, 4.296, 22.88], [0.282, 10.201, 22.882], [7.443, 6.266, 22.878], [-2.094, 2.332, 22.871], [-3.286, 4.298, 22.882], [-6.873, 6.262, 22.883], [0.288, 2.33, 22.874], [-0.901, 5.65, 24.65], [-2.106, 7.615, 24.646], [-4.496, 7.605, 24.654], [2.666, 3.668, 24.659], [1.48, 5.652, 24.656], [0.279, 7.62, 24.655], [-0.92, 9.582, 24.665], [-3.307, 9.58, 24.659], [3.859, 5.65, 24.651], [2.679, 7.62, 24.656], [1.478, 9.585, 24.664], [6.244, 5.647, 24.66], [5.064, 7.616, 24.646], [-4.473, 3.678, 24.665], [-5.677, 5.641, 24.662], [0.282, 11.546, 24.664], [-0.9, 1.701, 24.654], [-2.087, 3.675, 24.658], [-3.287, 5.648, 24.66], [1.478, 1.696, 24.643], [0.293, 3.67, 24.66]]}, "structure_relaxed_in_r2scan": {"lattice_angstrom": [[8.351, 5.905, 0.0], [-8.351, 5.905, 0.0], [1.474, -2.887, 41.829]], "species": ["Be", "Be", "Be", "Be", "Be", "Be", "Be", "Be", "Be", "Be", "Be", "Be", "Be", "Be", "Be", "Be", "Be", "Be", "Be", "Be", "Be", "Be", "Be", "Be", "Be", "Be", "Be", "Be", "Be", "Be", "Be", "Be", "Be", "Be", "Be", "Be", "Be", "Be", "Be", "Be", "Be", "Be", "Ga", "Ga", "Ga", "Ga", "Sb", "Sb", "Sb", "Sb", "As", "As", "As", "As", "Ga", "Ga", "Ga", "Ga", "Ga", "Ga", "Ga", "Ga", "Sb", "Sb", "Sb", "Sb", "As", "Ga", "As", "Ga", "As", "Ga", "As", "Ga", "Ga", "Sb", "Ga", "Sb", "Ga", "Sb", "Ga", "Sb", "As", "Ga", "As", "Ga", "As", "Ga", "As", "Ga", "Ga", "Sb", "Ga", "Sb", "Ga", "Sb", "Ga", "Sb", "As", "Ga", "As", "Ga", "As", "Ga", "As", "Ga", "Ga", "Sb", "Ga", "Sb", "Ga", "Sb", "Ga", "Sb", "As", "As", "As", "As", "Ga", "Ga", "Ga", "Ga", "Ga", "Ga", "Ga", "Ga", "Sb", "Sb", "Sb", "Sb", "Ga", "Ga", "As", "As", "As", "As", "Ga", "Ga", "Sb", "Sb", "Sb", "Ga", "Ga", "Sb", "Ga", "Ga", "Be", "Be", "Be", "Be", "Be", "Be", "Be", "Be", "Be", "Be", "Be", "Be", "Be", "Be", "Be", "Be", "Be", "Be", "Be", "Be", "Be", "Be", "Be", "Be", "Be", "Be", "Be", "Be", "Be", "Be", "Be", "Be", "Be", "Be", "Be", "Be", "Be", "Be", "Be", "Be", "Be", "Be", "Be", "Be", "Be", "Be", "Be", "Be", "Be", "Be", "Be", "Be", "Be", "Be", "Be", "Be", "Be", "Be", "Be", "Be", "Be", "Be", "Be", "Be", "Be", "Be", "Be", "Be", "Be", "Be", "Be", "Be", "Be", "Be", "Be", "Be", "Be", "Be", "Be", "Be", "Be", "Be", "Be", "Be", "Be", "Be", "Be", "Be", "Be", "Be", "Be", "Be", "Be", "Be", "Be", "Be", "Be", "Be", "Be", "Be", "Be", "Be", "Be", "Be", "Be", "Be", "Be", "Be", "Be", "Be", "Be", "Be", "Be", "Be", "Be", "Be", "Be", "Be", "Be", "Be", "Be", "Be", "Be", "Be", "Be", "Be"], "cartesian_positions_angstrom": [[0.01, 11.125, -15.434], [3.578, 5.213, -15.433], [-3.56, 5.213, -15.433], [-2.348, 7.2, -15.431], [2.366, 7.202, -15.428], [1.183, 5.208, -15.428], [-1.167, 5.21, -15.429], [1.232, 1.279, -15.423], [-1.214, 1.278, -15.419], [-1.175, 9.172, -15.412], [3.569, 9.17, -15.412], [-3.55, 9.171, -15.411], [1.193, 9.174, -15.411], [2.402, 3.236, -15.413], [-2.384, 3.236, -15.413], [0.009, 7.213, -15.43], [4.74, 7.207, -15.427], [-4.722, 7.205, -15.424], [-5.948, 5.23, -15.419], [5.964, 5.229, -15.417], [0.008, 3.219, -15.383], [0.009, 0.689, -13.755], [2.383, 4.569, -13.697], [-2.367, 4.569, -13.693], [3.556, 6.573, -13.702], [-3.533, 6.57, -13.706], [0.009, 8.574, -13.671], [5.869, 6.576, -13.685], [-5.853, 6.576, -13.688], [-1.124, 6.557, -13.673], [-4.746, 8.572, -13.652], [1.178, 10.525, -13.617], [-1.159, 10.526, -13.626], [1.145, 6.557, -13.674], [4.763, 8.57, -13.66], [4.745, 4.606, -13.599], [-4.726, 4.606, -13.603], [0.01, 4.576, -13.594], [-2.35, 8.595, -13.602], [2.37, 8.594, -13.601], [1.265, 2.634, -13.577], [-1.245, 2.633, -13.572], [0.016, 5.763, -11.552], [-4.333, 5.712, -11.522], [4.373, 5.718, -11.521], [0.021, 11.461, -11.451], [-2.196, 7.327, -11.432], [2.228, 7.326, -11.432], [-6.404, 7.384, -11.342], [6.452, 7.384, -11.34], [-4.195, 4.45, -9.378], [4.219, 4.452, -9.377], [0.012, 4.518, -9.379], [0.013, 10.241, -9.329], [-2.068, 3.185, -9.37], [2.094, 3.187, -9.371], [2.124, 8.97, -9.368], [-2.1, 8.972, -9.368], [0.006, 11.714, -7.309], [-4.195, 5.816, -7.299], [4.207, 5.815, -7.298], [0.006, 5.834, -7.284], [6.281, 7.409, -7.341], [-6.269, 7.409, -7.343], [2.112, 7.37, -7.307], [-2.099, 7.37, -7.307], [-4.176, 4.429, -5.22], [2.088, 8.96, -5.22], [0.0, 10.334, -5.22], [-2.088, 8.96, -5.22], [0.0, 4.429, -5.22], [-2.088, 3.055, -5.22], [4.176, 4.429, -5.22], [2.088, 3.055, -5.22], [-4.176, 5.803, -3.132], [2.088, 7.381, -3.132], [0.0, 11.708, -3.132], [-2.088, 7.381, -3.132], [0.0, 5.803, -3.132], [6.264, 7.381, -3.132], [4.176, 5.803, -3.132], [-6.264, 7.381, -3.132], [-4.176, 4.429, -1.044], [2.088, 8.96, -1.044], [0.0, 10.334, -1.044], [-2.088, 8.96, -1.044], [0.0, 4.429, -1.044], [-2.088, 3.055, -1.044], [4.176, 4.429, -1.044], [2.088, 3.055, -1.044], [-4.176, 5.803, 1.044], [2.088, 7.381, 1.044], [0.0, 11.708, 1.044], [-2.088, 7.381, 1.044], [0.0, 5.803, 1.044], [6.264, 7.381, 1.044], [4.176, 5.803, 1.044], [-6.264, 7.381, 1.044], [-4.176, 4.429, 3.132], [2.088, 8.96, 3.132], [0.0, 10.334, 3.132], [-2.088, 8.96, 3.132], [0.0, 4.429, 3.132], [-2.088, 3.055, 3.132], [4.176, 4.429, 3.132], [2.088, 3.055, 3.132], [-4.176, 5.803, 5.22], [2.088, 7.381, 5.22], [0.0, 11.708, 5.22], [-2.088, 7.381, 5.22], [0.0, 5.803, 5.22], [6.264, 7.381, 5.22], [4.176, 5.803, 5.22], [-6.264, 7.381, 5.22], [-0.001, 10.318, 7.299], [4.167, 4.413, 7.299], [-4.178, 4.419, 7.308], [-0.007, 4.419, 7.308], [2.083, 3.04, 7.324], [2.082, 8.945, 7.324], [-2.093, 3.039, 7.325], [-2.093, 8.943, 7.326], [0.016, 11.692, 9.377], [4.14, 5.787, 9.377], [-4.171, 5.781, 9.4], [-0.022, 5.781, 9.4], [6.254, 7.315, 9.391], [-6.261, 7.363, 9.424], [2.067, 7.364, 9.424], [-2.097, 7.377, 9.441], [-2.104, 9.082, 11.439], [-2.103, 2.967, 11.475], [-4.137, 4.346, 11.446], [0.032, 10.324, 11.455], [-0.07, 4.346, 11.447], [4.112, 4.418, 11.453], [2.094, 8.965, 11.503], [2.051, 3.06, 11.502], [-6.129, 7.246, 13.504], [1.912, 7.242, 13.501], [6.242, 7.151, 13.516], [-3.996, 5.63, 13.552], [-0.223, 5.628, 13.554], [-2.108, 7.538, 13.529], [4.034, 5.603, 13.64], [0.103, 11.51, 13.641], [-3.391, 4.349, 15.669], [-0.807, 4.348, 15.663], [3.903, 4.32, 15.698], [0.248, 10.226, 15.698], [-2.097, 2.409, 15.704], [-3.3, 8.268, 15.743], [2.678, 2.372, 15.732], [1.479, 8.277, 15.729], [-0.899, 8.269, 15.746], [1.515, 4.312, 15.772], [-5.708, 4.312, 15.764], [5.094, 6.274, 15.783], [7.408, 6.275, 15.783], [-2.098, 10.217, 15.776], [-6.924, 6.254, 15.802], [2.723, 6.254, 15.801], [-4.564, 6.25, 15.821], [0.37, 6.248, 15.818], [3.868, 8.313, 15.811], [0.287, 2.407, 15.806], [-2.096, 6.212, 15.836], [-2.096, 3.752, 17.489], [-4.481, 7.622, 17.526], [0.282, 7.623, 17.522], [2.706, 3.708, 17.528], [-3.282, 9.607, 17.526], [-0.917, 9.608, 17.527], [1.447, 9.613, 17.528], [5.071, 7.656, 17.52], [-5.718, 5.656, 17.539], [6.252, 5.658, 17.54], [1.522, 5.656, 17.542], [-0.915, 1.749, 17.523], [-4.498, 3.736, 17.536], [0.302, 3.736, 17.535], [1.476, 1.743, 17.528], [2.677, 7.649, 17.53], [-2.099, 7.634, 17.529], [-0.886, 5.665, 17.549], [-3.31, 5.666, 17.551], [3.895, 5.658, 17.558], [0.257, 11.564, 17.56], [-0.895, 4.319, 19.301], [-2.098, 6.279, 19.308], [-4.502, 6.276, 19.307], [2.674, 2.344, 19.298], [1.492, 4.313, 19.312], [0.304, 6.277, 19.306], [-0.907, 8.246, 19.302], [-3.294, 8.244, 19.299], [3.878, 4.316, 19.313], [2.682, 6.286, 19.308], [1.479, 8.251, 19.296], [-2.099, 10.22, 19.311], [5.073, 6.293, 19.308], [3.871, 8.26, 19.305], [-5.688, 4.311, 19.309], [0.272, 10.22, 19.315], [7.431, 6.291, 19.308], [-2.098, 2.363, 19.291], [-3.299, 4.317, 19.304], [-6.882, 6.285, 19.31], [0.285, 2.354, 19.304], [-0.897, 5.661, 21.084], [-2.1, 7.631, 21.084], [-4.489, 7.629, 21.083], [2.677, 3.694, 21.085], [1.488, 5.66, 21.087], [0.291, 7.632, 21.082], [-0.911, 9.6, 21.088], [-3.291, 9.597, 21.086], [3.871, 5.661, 21.089], [2.674, 7.637, 21.085], [1.475, 9.6, 21.086], [6.251, 5.661, 21.086], [5.066, 7.638, 21.08], [-4.485, 3.703, 21.089], [-5.683, 5.658, 21.087], [0.278, 11.563, 21.092], [-0.908, 1.729, 21.084], [-2.094, 3.7, 21.078], [-3.295, 5.661, 21.087], [1.481, 1.728, 21.082], [0.294, 3.7, 21.088], [-0.896, 4.312, 22.859], [-2.096, 6.276, 22.863], [-4.485, 6.268, 22.86], [2.669, 2.333, 22.857], [1.483, 4.311, 22.863], [0.292, 6.277, 22.861], [-0.912, 8.243, 22.859], [-3.294, 8.238, 22.856], [3.864, 4.311, 22.864], [2.674, 6.28, 22.863], [1.482, 8.243, 22.857], [-2.105, 10.215, 22.863], [5.06, 6.278, 22.863], [3.872, 8.246, 22.858], [-5.674, 4.307, 22.864], [0.279, 10.213, 22.87], [7.442, 6.272, 22.861], [-2.095, 2.336, 22.854], [-3.286, 4.31, 22.865], [-6.873, 6.27, 22.868], [0.291, 2.336, 22.856], [-0.892, 5.659, 24.642], [-2.104, 7.627, 24.638], [-4.49, 7.617, 24.631], [2.663, 3.682, 24.638], [1.483, 5.662, 24.637], [0.286, 7.634, 24.636], [-0.923, 9.596, 24.644], [-3.301, 9.592, 24.637], [3.86, 5.659, 24.644], [2.678, 7.634, 24.64], [1.481, 9.599, 24.639], [6.248, 5.66, 24.64], [5.068, 7.629, 24.634], [-4.466, 3.692, 24.644], [-5.668, 5.653, 24.65], [0.278, 11.556, 24.653], [-0.9, 1.713, 24.633], [-2.083, 3.688, 24.634], [-3.286, 5.66, 24.643], [1.482, 1.704, 24.636], [0.302, 3.684, 24.64]]}}], "notes_on_the_results": {"notes": ["at electron barriers under 0.19 eV the Fermi level is inside r²SCAN's own conduction band, whose electrons may hold the barrier up"]}, "run_times": ["structure search with the learned potential PET-MAD, 5 runs (132 to 272 atoms): 713 to 1,614 s each on 16 vCPUs (AMD EPYC).", "r²SCAN relaxation in our DFT code, 4 runs (132 to 272 atoms): 69 to 502 s each on 16 vCPUs (AMD EPYC, Intel Xeon).", "r²SCAN single point in our DFT code (214 atoms): 857 s on 16 vCPUs (AMD EPYC).", "r²SCAN single point in our DFT code, 2 runs (132 to 140 atoms): 148 to 185 s each on 16 vCPUs (AMD EPYC).", "r²SCAN single point in our DFT code (272 atoms): 292 s on 60 vCPUs (AMD EPYC)."]}